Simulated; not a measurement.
{"formula": "In3GaO6", "space_group": "Ia-3", "property": "point defect", "of": {"defect": "Cl on O's site"}, "method": {"name": "r²SCAN supercell at one k-point, searched from several starting structures in PBEsol, relaxed in VASP, given its energies by single points in our DFT code, corrected for its size, and set against HSE06's band edges", "program": "VASP 6.6.1 for the supercells' structures, with our DFT code for their energies, our DFT code for the band edges and the permittivity, and pydefect 0.10.1 for the correction", "known_error": "Twenty donors' levels were 0.15 eV from measured ones on average, but the seven deeper than 0.1 eV were 0.4 off and the worst 1.4; formation energies were 0.5 eV off for Schottky and Frenkel pairs, nearly all in halides, and a like calculation of neutral oxygen vacancies was 0.8 eV off. All those tests but the oxygen vacancies' had VASP's energies for the supercells, and not our DFT code's. The cells weren't relaxed again in our DFT code, which would usually change the energies only slightly."}, "notes": ["Charges from +1 to −1 were calculated, in a supercell of 80 atoms whose images lie 9.9 Å apart. There, at one mean-value k-point, away from Γ, VASP relaxed eight defect structures with PBEsol, and then, with r²SCAN, the best at each charge that the defect held. A relaxation stops, often at its first step in the second functional, once it is predicted to gain under 4 meV more in the first or 8 meV in the second, and that gain is counted. One that runs out of steps may have up to 50 meV left. The size correction (after Kumagai and Oba) uses a static permittivity of 11.2.", "The remaining notes are on the crystal's structure and ground state.", "The gap of an oxide of Zn, Cd, In or tetravalent Sn in r²SCAN is often half the real one."], "caution": "Some of these results are doubtful; see the notes after them.", "values": {"host_band_gap_eV": 2.75, "stable_charges": [1, 0], "further_charges_may_be_stable": true, "transition_levels": [{"charges": "+1/0", "above_valence_band_eV": 2.72, "below_conduction_band_eV": 0.02, "kind": "shallow donor"}], "formation_energy_with_fermi_level_at_valence_band_top_eV": {"+1": -0.84, "0": 1.88}, "formation_energy_with_fermi_level_in_mid_gap_eV": 0.53, "growth_for_these_energies": {"favours_the_defect": "most", "chemical_potentials_from_elements_at_0_K_eV": {"Cl": -1.86, "O": -3.0}, "in_equilibrium_with": ["the phases into which the crystal would decompose, in its place", "solid InGaO₃ from the Materials Project", "solid In₇Cl₉ from the Materials Project", "solid InOCl from the Materials Project"]}}, "structure": {"cell": {"a": 9.935}, "sites": [["In", "24d", 0.2864, 0, 0.25], ["Ga", "8a", 0, 0, 0], ["O", "48e", 0.0868, 0.1331, 0.6291]], "relaxed_in": "r²SCAN", "starting_structure": "an ordered model of a disordered alloy, made by putting other elements into a structure from the Materials Project or the Crystallography Open Database and relaxing it with the learned potential PET-OMat"}, "ground_state": {"method": "r²SCAN", "program": "our DFT code", "energy_above_hull_meV_per_atom": 39, "magnetic_order": "none"}, "notes_on_the_results": {"notes": ["Aligned by the mean electrostatic potential, HSE06's valence-band top lies 0.74 eV below r²SCAN's, and its conduction-band bottom 0.23 eV above r²SCAN's, whose gap is 1.78 eV with the supercell's settings. Unless it is said below, a deep level stays put while those edges move, so its depth changes by that edge's shift.", "The formation energies and levels are from single points in our DFT code with r²SCAN, at the same k-point, on the structures that VASP relaxed: the perfect cell's and the defect's at a charge of +1. The elements' energies are our DFT code's too, as the chemical potentials are. The structures, the spins, the orbitals that decide which states count and the band masses are VASP's. So are r²SCAN's own gap and band edges above.", "The level (+1/0) is shallow: no deeper state of its electron was found by a search that began in PBEsol, and a hydrogen-like model with a calculated band mass of 0.22 free-electron masses binds it by roughly 0.023 eV.", "At a charge of +1, it has 1 Ga at 2.36 Å, 3 In at 2.38 to 2.54 Å and 3 O at 2.69 to 2.87 Å, where O had 1 Ga at 2.03 Å, 3 In at 2.13 to 2.22 Å and 2 O at 2.68 Å, and lies 0.3 Å off the site.", "These energies put the crystal 39 meV per atom above its competing phases of other formulas, so it is taken as level with them, which narrows the chemical potentials' range or fixes them.", "At a charge of −1 each of the search's usual starting structures that settled in PBEsol left the extra electrons in its conduction band, which lies too low, or just below it, in an orbital that reaches far from the defect. In the perfect supercell, the best of nine other k-points puts the lowest empty level 1.61 eV higher than the usual one does. So four distorted starting structures were relaxed again at that k-point, whose total energies can't be set against the usual one's. None gave a settled structure with those electrons localised below the usual k-point's conduction band. A DX centre isn't ruled out.", "Cl₂ and O₂ are taken as no richer than at 1000 K and 1 bar, and all else is at 0 K. With the Fermi level less than 0.84 eV above the valence-band top its energy is below zero, so it would form until it had pushed the Fermi level back.", "Only the nearest neighbours are listed, so longer bonds may be left out. HSE06 often makes so wide a gap too narrow, by a few tenths of an eV or, in the widest, by over 2 eV, so levels may lie further from one edge or both than is given, and one just inside the true gap may be missed. The edges' error also passes into the formation energies of charged states, and of those with a shallow or localised carrier.", "The remaining notes are on the crystal's structure and ground state.", "Another structure of this formula, one from Alexandria in space group R-3, lies 19 meV per atom below the crystal."]}, "run_times": {"this_property": ["Our DFT code, r²SCAN single point, 3 runs: from 15 s (40 atoms, 3×3×3 k-mesh) to 65 s (80 atoms, 1 k-point, charged cell) on 4 vCPUs (Intel Xeon), summing to 1.9 min.", "Our DFT code, HSE06 single point with band energies (40 atoms, 3×3×3 k-mesh, bands at 2 k-points): 2.5 min on 16 vCPUs (AMD EPYC).", "Our DFT code, r²SCAN single point with band energies (40 atoms, 32 k-points, bands at 4 k-points): 28 s on 4 vCPUs (AMD EPYC).", "Our DFT code, r²SCAN DFPT Γ-point phonons, permittivity and Born charges with their ground state (40 atoms, 32 k-points, 32-point k-mesh for the density and further k-points of its own for the field's response): 2.5 min on 16 vCPUs (AMD EPYC).", "pydefect, finite-size charge corrections, 7 runs: 2 to 3 s each on 4 vCPUs (AMD EPYC), summing to 15 s.", "Its runs, timed or not, include those on the perfect crystal, and any on an element, but not those behind its hull of competing phases."]}}